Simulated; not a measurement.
{"formula": "Mg8PtBi2", "space_group": "C2/m", "property": "relaxed structure and formation energy", "method": {"name": "r²SCAN", "program": "our DFT code", "known_error": "On alloys and other crystals with few anions or none in our tests, it missed measured formation enthalpies by 0.05 eV per atom and volumes by 1.5% on average. Its competing phases and elements may have used any of our builds. Put on one zero, their energies agreed within 0.13 meV per atom in nine of ten, but about one magnetic run in fifty ended in another state."}, "notes": ["A learned potential took the relaxation's first steps, and DFT finished it. No distortion of lower symmetry was looked for, except any that an order of spins or orbitals brings, so the crystal may be unstable against one.", "The values with spin–orbit coupling rest on a further run, with no atom moved. All the others leave it out. In our tests on six compounds, our DFT code and VASP differed by 0.01 eV per atom on average in the coupling's effect on the formation energy.", "The hull is built from a list of measured and predicted phases of these elements, in the same method. Most of those were relaxed by a learned potential and then loosely by DFT, which in a few left the potential's cell as it was.", "In our tests the cohesive energies of 22 transition metals missed by 0.4 eV per atom on average, and a compound carries its elements' errors in proportion.", "Without spin–orbit coupling, which lowers free atoms of Tl, Pb, Bi and Po, the cohesive energy is too high.", "The states at the Fermi level are averaged over about 0.1 eV.", "A label such as Mg1 counts that element's sites, in the structure's order.", "The formation energy is relative to hcp Mg, fcc Pt and rhombohedral Bi.", "Our list of phases has no other structure of this formula, so none was compared."], "values": {"formation_energy_eV_per_atom": -0.28, "energy_above_hull_meV_per_atom": 100, "cohesive_energy_eV_per_atom": 2.46, "band_gap_eV": 0.0, "states_at_fermi_level_per_eV_per_atom": 0.27, "unenhanced_sommerfeld_coefficient_mJ_per_K2_per_mol_of_atoms": 0.64, "density_g_per_cm3": 5.0, "volume_Å3_per_atom": 24.38, "magnetic_order": "none", "formation_energy_with_spin_orbit_eV_per_atom": -0.264, "band_gap_with_spin_orbit_eV": 0.0, "states_at_fermi_level_with_spin_orbit_per_eV_per_atom": 0.29, "dimensions_of_bonding": 3, "is_polar": false, "nearest_neighbours_Å": {"Mg–Pt": 2.65, "Mg–Bi": 2.98}, "neighbours": {"Mg1": "1 Pt at 2.65 Å, 2 Bi at 3.02 Å and 8 Mg at 3.08 to 3.49 Å", "Mg2": "1 Pt at 2.76 Å, 7 Mg at 3.08 to 3.48 Å and 2 Bi at 3.12 Å", "Mg3": "3 Bi (1 at 2.98 and 2 at 3.13 Å) and 6 Mg at 3.16 to 3.49 Å", "Mg4": "2 Pt at 2.65 Å, 7 Mg at 2.90 to 3.34 Å and 1 Bi at 3.02 Å", "Pt": "8 Mg (6 at 2.65 and 2 at 2.76 Å) [cube]", "Bi": "8 Mg at 2.98 to 3.13 Å"}, "lowest_mixture_of_other_formulas": [{"formula": "Mg10PtBi4", "space_group": "I4/m", "share_of_atoms": 0.682, "formation_energy_eV_per_atom": -0.391, "structure_is_from": "Alexandria"}, {"formula": "Mg3Pt", "space_group": "P6_3cm", "share_of_atoms": 0.182, "formation_energy_eV_per_atom": -0.62, "structure_is_from": "the Materials Project"}, {"formula": "Mg", "share_of_atoms": 0.136}], "energy_above_that_mixture_meV_per_atom": 100}, "structure": {"cell": {"a": 20.64, "b": 4.438, "c": 5.886, "beta": 95.88}, "sites": [["Mg", "4i", 0.0709, 0, 0.6487], ["Mg", "4i", 0.1311, 0, 0.1495], ["Mg", "4i", 0.2386, 0, 0.803], ["Mg", "4i", 0.4704, 0, 0.7659], ["Pt", "2a", 0, 0, 0], ["Bi", "4i", 0.3405, 0, 0.4798]], "relaxed_in": "r²SCAN", "before_relaxation": {"source": "a calculated one from the Alexandria database", "space_group": "C2/m", "cell": {"a": 20.78, "b": 4.495, "c": 5.876, "beta": 96.05}, "sites": [["Mg", "4i", 0.0695, 0, 0.6416], ["Mg", "4i", 0.1311, 0, 0.1455], ["Mg", "4i", 0.2416, 0, 0.8095], ["Mg", "4i", 0.4708, 0, 0.7637], ["Pt", "2a", 0, 0, 0], ["Bi", "4i", 0.3397, 0, 0.4682]]}}, "notes_on_the_results": {"notes": ["No moments survive from a start with parallel spins."]}, "run_times": {"relaxation_and_ground_state": ["The learned potential PET-MAD, first guess at the structure, which DFT may not use (11 atoms): 14 s on 4 vCPUs (Intel Xeon).", "Our DFT code, r²SCAN single point, 2 runs (11 atoms): 11 s (144 k-points, light settings) and 29 s (35 k-points, spin-polarised) on 4 vCPUs (AMD EPYC).", "Our DFT code, r²SCAN single point, 2 runs (11 atoms): 7 s (144 k-points, spin-polarised, light settings) and 10 s (336 k-points) on 16 vCPUs (AMD EPYC).", "Our DFT code, r²SCAN relaxation, 2 runs (11 atoms, 5 steps): 13 s (160 k-points) and 19 s (336 k-points) on 16 vCPUs (AMD EPYC).", "Our DFT code, r²SCAN single point with band energies (11 atoms, 196 k-points, bands at 276 k-points): 13 s on 16 vCPUs (AMD EPYC).", "Our DFT code, r²SCAN single point with density of states (11 atoms, 100 k-points, 800-point k-mesh for the density of states): 8 s on 16 vCPUs (AMD EPYC).", "Our DFT code, r²SCAN+SOC single point with density of states (11 atoms, 100 k-points, 800-point k-mesh for the density of states): 40 s on 16 vCPUs (AMD EPYC).", "Together these used 33 vCPU-minutes."]}}